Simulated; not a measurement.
{"formula": "BaSr2As2", "space_group": "P-3m1", "property": "band gap under pressure", "method": {"name": "r²SCAN+rVV10, from cells of slightly less and more volume with the shape and atoms relaxed, at 0 K", "program": "dft", "known_error": "In our tests of r²SCAN on nine mostly stiff crystals without moments, the gap's dE/d ln V was on average 1.0 eV from the measured one and its dE/dP 7 meV per GPa, though a soft crystal's error per GPa can be many times that."}, "notes": ["The remaining notes are on the crystal's structure and ground state.", "The gap in r²SCAN+rVV10 is typically 20 to 30% too narrow, by our tests."], "caution": "Some of these results are doubtful; see the notes after them.", "values": {"gap_slope_with_pressure_meV_per_GPa": null, "gap_slope_with_log_volume_eV": null, "least_direct_gap_slope_with_log_volume_eV": -0.37, "hydrostatic_bulk_modulus_GPa": 29.9}, "structure": {"cell": {"a": 5.116, "c": 7.905}, "sites": [["Ba", "1a", 0, 0, 0], ["Sr", "2d", "1/3", "2/3", 0.3496], ["As", "2d", "1/3", "2/3", 0.7591]], "relaxed_in": "r²SCAN+rVV10", "starting_structure": "a calculated one from the Alexandria database"}, "ground_state": {"method": "r²SCAN+rVV10", "program": "dft", "energy_above_hull_meV_per_atom": 2, "band_gap_eV": 1.7, "magnetic_order": "none"}, "notes_on_the_results": {"notes": ["With 2% less and more volume (steps of 0.02 in ln V), and the shape and atoms relaxed, the pressure changes by +0.60 and −0.59 GPa, which is a bulk modulus of 29.9 GPa. Each 1% of volume changes a by 0.09% and c by 0.83%.", "The r²SCAN+rVV10 gap changes by −31 meV when squeezed and by +22 meV when stretched. Those make no single slope, as the top of the valence bands moves to another k-point when squeezed. The squeezed side alone gives a dE/d ln V of 1.54 eV and the stretched side 1.11, and neither counts as a result.", "The least direct gap changes by +8 meV when squeezed and by −6 meV when stretched, so its dE/d ln V is −0.37 eV and its dE/dP is 12.5 meV per GPa.", "A slope of under 1 eV in the volume is within the method's error, so even its sign is unsure."]}, "run_times": {"this_property": ["r²SCAN+rVV10 relaxation in a fixed cell, 7 runs (5 atoms, 288 k-points): from 6 s (2 steps) to 12 s (1 step) on 16 vCPUs (AMD EPYC), summing to 61 s.", "r²SCAN+rVV10 single point with band energies, 3 runs (5 atoms, 75 k-points): from 7 s (bands at 25 k-points) to 7 s (bands at 26 k-points) on 4 vCPUs (AMD EPYC), summing to 21 s.", "Together these used 18 vCPU-minutes."]}}